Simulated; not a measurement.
{"formula": "Ir2TaAl", "space_group": "P4/mmm", "property": "Bader charges", "method": {"name": "r²SCAN, with Bader's analysis of the density", "program": "our DFT code", "known_error": "In our tests on over 100 crystals, our DFT code's and VASP's mean charges of an element differed by 0.01 e in the median, and by about 0.3 e at most, in perchlorates, where our DFT code's match a calculation with all the electrons."}, "notes": ["A Bader charge is not an oxidation state: in a salt it's usually smaller, and in an alloy it also counts how the atoms share the space.", "Our own script averages the atoms' charges, and gives any maximum of the density on a bond between two like atoms of a non-metal or metalloid to those atoms.", "Electrons between the atoms, as in an electride, count as an atom's unless the density has a maximum there.", "The values leave out spin–orbit coupling."], "structure": {"cell": {"a": 2.895, "c": 6.976}, "sites": [["Ir", "2g", 0, 0, 0.2728], ["Ta", "1c", 0.5, 0.5, 0], ["Al", "1d", 0.5, 0.5, 0.5]], "relaxed_in": "r²SCAN", "starting_structure": "a calculated one from the Alexandria database"}, "values": {"mean_charges_e": {"Ir": -1.82, "Ta": 1.39, "Al": 2.25}, "mean_basin_volumes_Å3": {"Ir": 20.8, "Ta": 12.7, "Al": 4.2}}, "ground_state": {"method": "r²SCAN", "program": "our DFT code", "energy_above_hull_meV_per_atom": 0, "magnetic_order": "none"}, "run_times": {"this_property": ["Our DFT code, r²SCAN single point with Bader charges (4 atoms, 3,584 k-points): 18 s on 4 vCPUs (AMD EPYC)."]}}